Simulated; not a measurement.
{"formula": "Ag2CdSiS4", "space_group": "Pmn2_1", "property": "point defect", "of": {"defect": "In on Cd's site"}, "method": {"name": "DD-RSH-CAM supercell at one k-point, with the atoms held where r²SCAN left them after a search in PBEsol, and corrected for its size", "program": "VASP 6.6.1, with our DFT code for the band gap and the permittivities, and pydefect 0.10.1 for the correction", "known_error": "Seventeen donors' levels were 0.19 eV from measured ones on average, but the six deeper than 0.1 eV were 0.4 off and the worst 1.7."}, "notes": ["Charges from +1 to −1 were calculated, in a supercell of 48 atoms whose images lie 9.7 Å apart. There, at one mean-value k-point, away from Γ, VASP relaxed eight defect structures with PBEsol, and then, with r²SCAN, the best at each charge that the defect held. A relaxation stops, often at its first step in the second functional, once it is predicted to gain under 4 meV more in the first or 8 meV in the second, and that gain is counted. One that runs out of steps may have up to 50 meV left. The size correction (after Kumagai and Oba) uses a static permittivity of 8.1 to 9.3 by axis.", "VASP then ran DD-RSH-CAM on four of the defect's structures and on the perfect cell, with the atoms held. Those are the states that were stable in r²SCAN or might become so, and the hybrid hasn't tested any other charge. The valence-band top is the perfect cell's highest level, moved by r²SCAN's step from its k-point to the true top, and the gap of 2.7 eV is DD-RSH-CAM's by our DFT code. DD-RSH-CAM's share of exact exchange falls from 100% at short range to 17% at long range, which is the inverse of the crystal's electronic permittivity, and is half way between at 0.4 Å.", "Only the nearest neighbours are listed, so longer bonds may be left out.", "The remaining notes are on the crystal's structure and ground state.", "r²SCAN puts Cu's and Ag's filled d levels too high, so such a compound's gap is typically 0.6 to 1.1 eV too narrow, and can close."], "caution": "Some of these results are doubtful; see the notes after them.", "structure": {"cell": {"a": 7.649, "b": 7.043, "c": 6.607}, "sites": [["Ag", "4b", 0.2397, 0.1732, 0], ["Cd", "2a", 0, 0.3631, 0.4813], ["Si", "2a", 0, 0.6766, 0.9833], ["S", "2a", 0, 0.3945, 0.8677], ["S", "2a", 0, 0.6814, 0.3056], ["S", "4b", 0.2263, 0.828, 0.8799]], "relaxed_in": "r²SCAN", "starting_structure": "a calculated one from the Materials Cloud three-dimensional crystals database, as copied in the data set Massive Atomic Diversity"}, "values": {"host_band_gap_eV": 2.74, "stable_charges": [1, -1], "further_charges_may_be_stable": true, "transition_levels": [{"charges": "+1/-1", "above_valence_band_eV": 2.25, "below_conduction_band_eV": 0.5}]}, "ground_state": {"method": "r²SCAN", "program": "our DFT code", "energy_above_hull_meV_per_atom": 0, "magnetic_order": "none"}, "notes_on_the_results": {"notes": ["As the Fermi level rises through the gap, the defect's charge goes from +1 to −1. (+1/−1) lies 2.25 eV above the valence-band top and 0.50 eV below the conduction-band bottom. It takes more than one electron at once, but there the charge 0 lies 0.04 eV higher, so near that a negative U isn't shown.", "Counting from the valence-band top, the study from r²SCAN's energies, in HSE06's gap of 2.2 eV, has (+1/0) at 1.54 eV; (0/−1) unsettled at 1.89 eV. That puts (+1/0) 0.67 eV below HSE06's conduction-band bottom. That study's energy at a charge of 0 isn't plain r²SCAN's, whose self-interaction tends to spread a carrier. The trapped electron's energy is taken from its orbital, as calculated in the same structure without that carrier. Not all of that study's levels are settled.", "At a charge of +1, it has 4 S at 2.46 to 2.52 Å, where Cd had 4 S at 2.53 to 2.58 Å. At a charge of −1, it has 4 S at 2.95 to 2.99 Å and 1 Ag at 3.36 Å, where Cd had 4 S at 2.53 to 2.58 Å, and lies 0.3 Å off the site.", "With self-interaction taken out, the study in r²SCAN traps an electron 0.67 eV from the conduction-band bottom, at a charge of 0. Methods can differ by half an eV or more on such a carrier, even on one structure."]}, "run_times": {"this_property": ["Our DFT code, r²SCAN DFPT permittivity and Born charges with their ground state (16 atoms, 48 k-points, further k-points of its own for the field's response): 63 s on 16 vCPUs (AMD EPYC).", "Our DFT code, RPA@r²SCAN dielectric matrix at one q-point with its ground state (16 atoms, 2 k-points, 1,485 empty bands, 150 eV screening cutoff): 40 s on 16 vCPUs (AMD EPYC).", "Our DFT code, DD-RSH-CAM single point (16 atoms, 36 k-points): 2.2 min on 16 vCPUs (AMD EPYC).", "Our DFT code, r²SCAN single point (16 atoms, 36 k-points): 16 s on 4 vCPUs (AMD EPYC).", "Our DFT code, HSE06 single point (16 atoms, 36 k-points): 73 s on 16 vCPUs (AMD EPYC).", "Our DFT code, r²SCAN single point with band energies (16 atoms, 54 k-points, bands at 4 k-points): 20 s on 4 vCPUs (AMD EPYC).", "Our DFT code, r²SCAN DFPT Γ-point phonons, permittivity and Born charges with their ground state (16 atoms, 48 k-points, further k-points of its own for the field's response): 98 s on 16 vCPUs (AMD EPYC).", "pydefect, finite-size charge corrections, 17 runs: 2 to 3 s each on 4 vCPUs, summing to 40 s.", "Its runs, timed or not, include those on the perfect crystal, and the semilocal search for the defect's structures."]}}